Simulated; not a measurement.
{"film": "amorphous In₂O₃", "defect": "one H in an oxygen vacancy", "method": "Plane-wave PAW DFT in VASP 6.6.1, with the potentials In_d, Ga_d_GW, Zn, O and H, at 450 eV, in a periodic amorphous cell of about 72 metal atoms, made self-consistent at the one k-point (¼, ¼, ¼). Each run begins with a rough one in PBEsol, which in a charged cell gives a BRMIX warning, as it starts from neutral atoms. Every run is a single point at a structure that r²SCAN relaxed in our DFT code, in a cell that a learned potential had quenched. A defect's structure is a minimum from a search about one site. It needn't be the lowest there, nor its charge the stable one. The cell has one defect for about 100 O, and a uniform background cancels any charge. Its O are matched to the perfect film's by the least movement, which also names any vacant site, and a distance from the defect is from the nearest of that site and its H. r²SCAN and LAK are meta-GGAs, and HSE06 is a screened hybrid. A quadrupole coupling, as NMR sees it, is C_Q = eQV_zz/h, where V_zz is the largest principal value in size of the electric field gradient at the nucleus, with the atoms at rest and no spin. η is that tensor's asymmetry, from 0 to 1, and near 1 the sign of C_Q means little. Q is 2.85783 for ²H, −25.58 for ¹⁷O, 772 for ¹¹⁵In, 107 for ⁷¹Ga and 122 for ⁶⁷Zn, in mb (Pyykkö, Mol. Phys. 116, 1328, 2018), the last good to 8%. The cores are frozen, so their polarisation is left out. The atoms described are any H, any hydroxyl's O, the nearest metal to any H on metal and, where electrons are trapped, the nearby metal or pair of metals whose spheres gain most s electrons in r²SCAN. Beside an H, those must also match the metals that hold the electrons in our DFT code. If that leaves no O or no metal, the most changed one is added, which is that within 4 Å whose 1s level the defect moves most, up or down. In, Ga and Zn count as bonded to O within 2.65, 2.35 and 2.5 Å, and to H within 2.45, 2.2 and 2.25, and H to O within 1.3. Sites with no such form, which can be most of them, give no value. Two sites that lead to one form count once, and a quantity is over those that have it in all its methods.", "film's_making": "The film is modelled by 7 cubic, periodic and stoichiometric cells of 180 atoms, with no surface and no hydrogen of their own. A learned potential cooled each from a melt, at 30 K/ps from 1,900 to 700 K, at no pressure. Most compositions were cooled more slowly, but those like this one then tend to crystallise. 5 more of this film's cells were dropped for beginning to crystallise. r²SCAN relaxed the cells to zero pressure, though a cube keeps a shear stress of about 1 GPa, and aged them: it put a vacancy (neutral, and +2) or a proton at each O, or a hydride beside each metal atom, relaxed, undid that and relaxed again, and kept any form that was over 0.04 eV lower with no O–O or metal–metal bond. A wider search can still find lower ones. A sputtered or ALD film isn't made so, and its structure may differ.", "known_errors": "Against PySCF's r²SCAN with all electrons in 11 small molecules, the gradients at In, Ga and Zn were on average 10 to 12% too small with the usual potentials, and 2 to 4% with semicore ones, which free the next s and p shells. With either they were about 4% too small at O, and 3% too large at H. In four cells of amorphous InGaZnO₄, semicore potentials raised In's by 10%, Ga's by 9% and Zn's by 4%. No value here is corrected for that. In five defects' cells with the usual potentials, a cutoff of 600 eV or four k-points moved an element's in r²SCAN by under 1% on average. No larger cell was tried, and no second code has repeated a film.", "lab_check": "Against seven measured couplings of Zn, Ga and O in crystalline oxides and hydroxides, r²SCAN's median miss was 20%, which misses our bar of 15%, LAK's 20% and HSE06's 18%. r²SCAN's were 20 to 26% too small at three Ga, 43% at the one Zn, and up to 17% too large at three O. With semicore potentials, which we tried afterwards, its median miss was 18%. We found none at In or H, or in a film.", "summary_of": "Quadrupole couplings", "density_g/cm³": 6.77, "cells": 7, "the size of ²H's C_Q at an H on metal at charge +1, in MHz": {"values": 21, "how_many_of_those_are_of_a_form_that": {"leaves a lasting rearrangement of the film": 4, "lies over another that a wider search found at its site": 1}, "mean": {"r²SCAN": 0.047, "LAK": 0.049, "HSE06": 0.048}, "standard_deviation": {"r²SCAN": 0.012, "LAK": 0.012, "HSE06": 0.012}, "least": {"r²SCAN": 0.025, "LAK": 0.027, "HSE06": 0.025}, "most": {"r²SCAN": 0.065, "LAK": 0.068, "HSE06": 0.067}, "mean_by_the_atom's_neighbours,_or_for_a_hydroxyl's_H_by_its_O's": {"In2 (15 values)": {"r²SCAN": 0.048, "LAK": 0.05, "HSE06": 0.049}, "In3 (5 values)": {"r²SCAN": 0.043, "LAK": 0.045, "HSE06": 0.044}}}, "the size of ²H's C_Q at an H on metal at charge −1 (with two electrons trapped on metals), in MHz": {"values": 9, "how_many_of_those_are_of_a_form_that": {"is shallow in r²SCAN, and may ionise in a larger cell": 8, "is of a sort that in HSE06 is almost never as stable as charge +1, except in Ga-rich films with no In": 9, "relaxes to another structure in HSE06": 1, "lies over another that a wider search found at its site": 3, "leaves a lasting rearrangement of the film": 2}, "mean": {"r²SCAN": 0.046, "LAK": 0.048, "HSE06": 0.047}, "standard_deviation": {"r²SCAN": 0.01, "LAK": 0.011, "HSE06": 0.01}, "least": {"r²SCAN": 0.035, "LAK": 0.036, "HSE06": 0.036}, "most": {"r²SCAN": 0.063, "LAK": 0.066, "HSE06": 0.065}, "mean_by_the_atom's_neighbours,_or_for_a_hydroxyl's_H_by_its_O's": {"In (4 values)": {"r²SCAN": 0.05, "LAK": 0.052, "HSE06": 0.051}, "In2 (4 values)": {"r²SCAN": 0.044, "LAK": 0.046, "HSE06": 0.046}}}, "the size of ¹¹⁵In's C_Q at a metal with a share of the trapped electrons at charge −1 (with two electrons trapped on metals), in MHz": {"values": 17, "how_many_of_those_are_of_a_form_that": {"is shallow in r²SCAN, and may ionise in a larger cell": 15, "is of a sort that in HSE06 is almost never as stable as charge +1, except in Ga-rich films with no In": 17, "relaxes to another structure in HSE06": 2, "lies over another that a wider search found at its site": 6, "leaves a lasting rearrangement of the film": 3}, "mean": {"r²SCAN": 221, "LAK": 229, "HSE06": 235}, "standard_deviation": {"r²SCAN": 70, "LAK": 73, "HSE06": 75}, "least": {"r²SCAN": 77, "LAK": 90, "HSE06": 86}, "most": {"r²SCAN": 376, "LAK": 393, "HSE06": 405}, "mean_by_the_atom's_neighbours,_or_for_a_hydroxyl's_H_by_its_O's": {"3 O (3 values)": {"r²SCAN": 312, "LAK": 328, "HSE06": 334}, "4 O (8 values)": {"r²SCAN": 215, "LAK": 219, "HSE06": 225}, "5 O (5 values)": {"r²SCAN": 172, "LAK": 179, "HSE06": 185}}}, "the size of ¹¹⁵In's C_Q at the nearest metal to an H on metal at charge +1, in MHz": {"values": 21, "how_many_of_those_are_of_a_form_that": {"leaves a lasting rearrangement of the film": 4, "lies over another that a wider search found at its site": 1}, "mean": {"r²SCAN": 195, "LAK": 193, "HSE06": 205}, "standard_deviation": {"r²SCAN": 77, "LAK": 77, "HSE06": 81}, "least": {"r²SCAN": 62, "LAK": 58, "HSE06": 68}, "most": {"r²SCAN": 330, "LAK": 327, "HSE06": 344}, "mean_by_the_atom's_neighbours,_or_for_a_hydroxyl's_H_by_its_O's": {"4 O and 1 H (8 values)": {"r²SCAN": 205, "LAK": 202, "HSE06": 215}, "5 O and 1 H (13 values)": {"r²SCAN": 189, "LAK": 188, "HSE06": 198}}}, "the size of ¹¹⁵In's C_Q at the nearest metal to an H on metal at charge −1 (with two electrons trapped on metals), in MHz": {"values": 9, "how_many_of_those_are_of_a_form_that": {"is shallow in r²SCAN, and may ionise in a larger cell": 8, "is of a sort that in HSE06 is almost never as stable as charge +1, except in Ga-rich films with no In": 9, "relaxes to another structure in HSE06": 1, "lies over another that a wider search found at its site": 3, "leaves a lasting rearrangement of the film": 2}, "mean": {"r²SCAN": 286, "LAK": 284, "HSE06": 299}, "standard_deviation": {"r²SCAN": 99, "LAK": 98, "HSE06": 104}, "least": {"r²SCAN": 139, "LAK": 139, "HSE06": 147}, "most": {"r²SCAN": 442, "LAK": 437, "HSE06": 462}, "mean_by_the_atom's_neighbours,_or_for_a_hydroxyl's_H_by_its_O's": {"4 O and 1 H (4 values)": {"r²SCAN": 309, "LAK": 306, "HSE06": 323}, "5 O and 1 H (4 values)": {"r²SCAN": 283, "LAK": 281, "HSE06": 296}}}, "the size of ¹⁷O's C_Q at the most changed O within 4 Å at charge +1, in MHz": {"values": 21, "how_many_of_those_are_of_a_form_that": {"leaves a lasting rearrangement of the film": 4, "lies over another that a wider search found at its site": 1}, "mean": {"r²SCAN": 3.49, "LAK": 3.24, "HSE06": 3.69}, "standard_deviation": {"r²SCAN": 1.58, "LAK": 1.45, "HSE06": 1.66}, "least": {"r²SCAN": 1.1, "LAK": 0.98, "HSE06": 1.22}, "most": {"r²SCAN": 5.99, "LAK": 5.62, "HSE06": 6.27}, "mean_by_the_atom's_neighbours,_or_for_a_hydroxyl's_H_by_its_O's": {"In3 (10 values)": {"r²SCAN": 4.96, "LAK": 4.58, "HSE06": 5.24}, "In4 (11 values)": {"r²SCAN": 2.16, "LAK": 2.02, "HSE06": 2.28}}}, "the size of ¹⁷O's C_Q at the most changed O within 4 Å at charge −1 (with two electrons trapped on metals), in MHz": {"values": 9, "how_many_of_those_are_of_a_form_that": {"is shallow in r²SCAN, and may ionise in a larger cell": 8, "is of a sort that in HSE06 is almost never as stable as charge +1, except in Ga-rich films with no In": 9, "relaxes to another structure in HSE06": 1, "lies over another that a wider search found at its site": 3, "leaves a lasting rearrangement of the film": 2}, "mean": {"r²SCAN": 3.34, "LAK": 3.13, "HSE06": 3.52}, "standard_deviation": {"r²SCAN": 1.2, "LAK": 1.12, "HSE06": 1.28}, "least": {"r²SCAN": 1.58, "LAK": 1.44, "HSE06": 1.66}, "most": {"r²SCAN": 4.85, "LAK": 4.54, "HSE06": 5.12}, "mean_by_the_atom's_neighbours,_or_for_a_hydroxyl's_H_by_its_O's": {"In3 (5 values)": {"r²SCAN": 3.77, "LAK": 3.51, "HSE06": 4.0}, "In4 (4 values)": {"r²SCAN": 2.81, "LAK": 2.66, "HSE06": 2.91}}}}